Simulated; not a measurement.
{"formula": "Ge8Te7Se", "space_group": "R3m", "property": "electric field gradients and quadrupole couplings", "method": {"name": "r²SCAN+rVV10", "program": "dft", "known_error": "In our tests on 74 crystals, 83 quadrupole couplings of various elements lay typically 10% from the measured ones, and within 25% four times in five, though small ones can be far off."}, "notes": ["The gradients are for atoms at rest. Vzz is the tensor's principal value of largest size. A coupling is the size of eQVzz/h, for the isotope's tabulated quadrupole moment Q (Stone, IAEA, INDC(NDS)-0833, 2021). A site's number counts its element's sites in the structure's order.", "Spin–orbit coupling is left out, which can move the gradients at and beside Te. In our tests it moved some heavy elements' by next to nothing, and Bi's in Bi₂Se₃ by over half."], "caution": "Some of these results are doubtful; see the notes after them.", "structure": {"cell": {"a": 8.284, "c": 21.624}, "sites": [["Ge", "3a", 0, 0, 0], ["Ge", "3a", 0, 0, 0.4993], ["Ge", "9b", 0.1585, 0.8415, 0.8318], ["Ge", "9b", 0.1654, 0.8346, 0.334], ["Te", "3a", 0, 0, 0.2663], ["Te", "9b", 0.1665, 0.8335, 0.0991], ["Te", "9b", 0.1666, 0.8334, 0.5991], ["Se", "3a", 0, 0, 0.7716]], "relaxed_in": "r²SCAN+rVV10", "starting_structure": "an ordered model of a disordered alloy, made by putting other elements into a structure from the Materials Project or the Crystallography Open Database and relaxing it with the learned potential PET-OMat"}, "values": {"sites": {"Ge1": {"Vzz_1e21_V_per_m2": -1.6, "asymmetry": 0.0, "Vzz_axis": "along c", "isotope": "73Ge", "quadrupole_coupling_size_MHz": 7.58, "highest_NQR_line_MHz": 1.26}, "Ge2": {"Vzz_1e21_V_per_m2": -1.65, "asymmetry": 0.0, "Vzz_axis": "along c", "isotope": "73Ge", "quadrupole_coupling_size_MHz": 7.84, "highest_NQR_line_MHz": 1.31}, "Ge3": {"Vzz_1e21_V_per_m2": 2.05, "asymmetry": 0.9, "Vzz_axis": "at 18° to its shortest bond (to Se)", "isotope": "73Ge", "quadrupole_coupling_size_MHz": 9.72, "highest_NQR_line_MHz": 1.51}, "Ge4": {"Vzz_1e21_V_per_m2": -1.59, "asymmetry": 0.28, "Vzz_axis": "along c", "isotope": "73Ge", "quadrupole_coupling_size_MHz": 7.53, "highest_NQR_line_MHz": 1.25}, "Te1": {"Vzz_1e21_V_per_m2": -7.38, "asymmetry": 0.0}, "Te2": {"Vzz_1e21_V_per_m2": -5.87, "asymmetry": 0.7}, "Te3": {"Vzz_1e21_V_per_m2": -2.98, "asymmetry": 0.16}, "Se": {"Vzz_1e21_V_per_m2": -7.73, "asymmetry": 0.0}}}, "ground_state": {"method": "r²SCAN+rVV10", "program": "dft", "energy_above_hull_meV_per_atom": 37, "magnetic_order": "none"}, "notes_on_the_results": {"notes": ["By Löwdin's projections, Ge1's p orbital along the axis of Vzz holds 0.79 electrons, and the two across it 0.73 each on average; Ge2's p orbital along the axis of Vzz holds 0.79 electrons, and the two across it 0.73 each on average; Ge3's p orbital along the axis of Vzz holds 0.67 electrons, and the two across it 0.75 each on average. These counts move charge from anions to cations, so they compare only between sites with like neighbours, and to about 0.03 electron. In our tests an imbalance of under 0.2 electron followed the gradient poorly.", "Where the asymmetry is near 1, Vzz's sign and axis say little.", "The remaining notes are on the crystal's structure and ground state.", "In r²SCAN+rVV10, a gap as narrow as this crystal's is often half the real one, or less."]}, "run_times": {"this_property": ["r²SCAN+rVV10 single point with electric field gradients (16 atoms, 98 k-points): 37 s on 4 vCPUs (AMD EPYC).", "r²SCAN+rVV10 single point (16 atoms, 98 k-points): 32 s on 4 vCPUs (AMD EPYC).", "Together these used 4.6 vCPU-minutes."]}}